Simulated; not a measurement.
{"formula": "NaLiGa2Si4O12", "space_group": "C2", "property": "effective masses", "method": {"name": "r²SCAN without spin–orbit coupling or phonons, as the bare bands' conductivity masses, averaged over each edge's carriers at 300 K", "program": "The DFT code and BoltzTraP2 26.3.1", "known_error": "We have no test on bands as narrow as its holes', whose masses depend strongly on the functional, and whose real carriers often hop as small polarons, while in our tests the electrons' masses of 12 semiconductors were 8% off HSE06's."}, "notes": ["A carrier's mass is the harmonic mean over directions.", "The distance to the next band is the least at one k-point, among the states within 0.1 eV of the edge.", "Coordinates of k are in the reciprocal axes of the conventional cell.", "The remaining notes are on the crystal's structure and ground state.", "The gap in r²SCAN is typically 20 to 30% too narrow, by our tests."], "values": {"electron_mass_mₑ": 0.45, "electron_masses_by_direction_mₑ": {"at 2° from a": 0.42, "along b": 0.45, "at 2° from the normal to the ab plane": 0.48}, "electron_density_of_states_mass_mₑ": 0.45, "effective_density_of_conduction_states_at_300_K_per_cm3": 7.5e+18, "conduction_bottom_at": "Γ", "distance_to_the_next_conduction_band_eV": 2.54, "hole_mass_mₑ": 3.8, "hole_masses_by_direction_mₑ": {"along b": 2.6, "at 2° from c": 3.0, "at 2° from the normal to the bc plane": 14}, "hole_density_of_states_mass_mₑ": 5.7, "effective_density_of_valence_states_at_300_K_per_cm3": 3.4e+20, "valence_top_at": "near k = (0, 0.54, 0)", "distance_to_the_next_valence_band_eV": 0.07}, "structure": {"cell": {"a": 9.553, "b": 8.652, "c": 5.275, "beta": 108.91}, "sites": [["Na", "2a", 0, -0.0017, 0], ["Li", "2b", 0, 0.551, 0.5], ["Ga", "2a", 0, 0.3925, 0], ["Ga", "2b", 0, 0.1958, 0.5], ["Si", "4c", 0.2049, 0.7036, 0.0028], ["Si", "4c", 0.2061, 0.8859, 0.5055], ["O", "4c", 0.1123, 0.3777, 0.3892], ["O", "4c", 0.1138, 0.2153, 0.8881], ["O", "4c", 0.1339, 0.5359, 0.9244], ["O", "4c", 0.1403, 0.0562, 0.4415], ["O", "4c", 0.1451, 0.8049, 0.7271], ["O", "4c", 0.1455, 0.787, 0.2262]], "relaxed_in": "r²SCAN", "starting_structure": "a calculated one from the Materials Project"}, "ground_state": {"method": "r²SCAN", "program": "dft", "energy_above_hull_meV_per_atom": 10, "magnetic_order": "none"}, "run_times": {"this_property": ["r²SCAN single point with band energies, 5 runs (20 atoms, 48 k-points): from 15 s (bands at 84 k-points) to 62 s (bands at 320 k-points) on 16 vCPUs (Intel Xeon), summing to 3.0 min.", "r²SCAN single point with band energies (20 atoms, 48 k-points, bands at 1 k-point): 16 s on 4 vCPUs (Intel Xeon).", "BoltzTraP2, band interpolation and Boltzmann transport (20 atoms, 6 bands, 476 irreducible k-points): 13 s on 4 vCPUs (AMD EPYC).", "Together these used 50 vCPU-minutes."]}}